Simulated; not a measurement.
{"formula": "MnV2TeO7", "space_group": "P-1", "property": "orbital make-up of the electronic states", "method": {"name": "r²SCAN+U (U = 1.7 eV on Mn and 1 eV on V), with Löwdin's projections of the states", "program": "our DFT code", "known_error": "In our tests on eleven compounds of Cr to Ni, VASP's U, which acts on other orbitals than our DFT code's, gave the d states 1 to 9 points more of the valence edge, in one made the lowest empty state another band's, and moved the d states' centre up by up to 0.4 eV and the anion's p down by up to 0.6 in the five where those were compared, while another choice of orbitals often changes a share by 10 to 60% of itself."}, "notes": ["Our DFT code projects the states on free atoms' orbitals, made orthogonal by Löwdin's method, and our own script averages over energy, so counts and shares are approximate.", "A shell's centre is the mean energy of the middle 80% of its filled states, over all its element's atoms, and its marks are the means around their 10% and 90% points. Its count includes its share of the bonds, so a formally empty shell has one too.", "What a shell has below the lowest energy that is counted, as in the 2s bands of N, O and F, is left out, so its count can be short.", "Energies are from the valence-band top, and states are counted down to −12 eV, or −17 for Te 5s. A shell may have gaps between its marks, so its centre is a mean and needn't be a level. Weight in a distant band can pull a mark far out, and the centre too.", "The U lowers the filled states of the shell that it acts on and raises the empty ones, so these figures depend on its size.", "The shares of the highest filled and the lowest empty state are means over any states that are degenerate with them. Those within 0.3 eV can differ, since a flatter band nearby can outweigh that state.", "The rest of the states lies in shells that aren't named, such as most elements' outer s, or in no orbital, as between the atoms. Most metals' empty p shells aren't projected on, so their neighbours' counts and shares take in part of that weight.", "These states are calculated without spin–orbit coupling, which would split Te 5p.", "The remaining notes are on the crystal's structure and ground state.", "In our tests on oxides, the gap in r²SCAN with a U missed measured ones by 0.5 eV on average, and was about as often too wide as too narrow.", "r²SCAN+U can choose the wrong magnetic order, or give one to a crystal that really has none."], "caution": "The crystal's structure or ground state is in some doubt; see the notes after the results.", "values": {"filled_shells": {"Mn 3d": {"electrons_per_atom": 5.1, "centre_eV": -2.88, "lower_mark_eV": -5.4, "upper_mark_eV": -1.0}, "V 3d": {"electrons_per_atom": 3.0, "centre_eV": -3.56, "lower_mark_eV": -6.3, "upper_mark_eV": -0.3}, "Te 5s": {"electrons_per_atom": 1.4, "centre_eV": -9.64, "lower_mark_eV": -11.3, "upper_mark_eV": -2.7}, "Te 5p": {"electrons_per_atom": 1.9, "centre_eV": -5.58, "lower_mark_eV": -7.1, "upper_mark_eV": -2.3}, "O 2p": {"electrons_per_atom": 5.0, "centre_eV": -4.22, "lower_mark_eV": -6.5, "upper_mark_eV": -2.4}}, "shares_within_0.3_eV_of_the_valence_band_top_percent": {"V 3d": 68, "O 2p": 22, "Mn 3d": 5, "Te 5p": 3, "the rest": 3}, "shares_within_0.3_eV_of_the_conduction_band_bottom_percent": {"V 3d": 71, "O 2p": 21, "Mn 3d": 2, "Te 5p": 1, "the rest": 5}, "shares_of_the_highest_filled_state_percent": {"V 3d": 63, "O 2p": 27, "Mn 3d": 5, "Te 5p": 1, "the rest": 3}, "shares_of_the_lowest_empty_state_percent": {"V 3d": 73, "O 2p": 18, "Te 5p": 2, "Mn 3d": 1, "the rest": 5}, "other_spins_edge_below_the_valence_band_top_eV": 1.94, "other_spins_edge_above_the_conduction_band_bottom_eV": 0.87, "top_and_bottom_have_opposite_spins": false}, "structure": {"cell": {"a": 6.71, "b": 6.906, "c": 7.843, "alpha": 94.22, "beta": 113.66, "gamma": 114.83}, "sites": [["Mn", "2i", 0.0573, 0.4322, 0.3213], ["V", "2i", 0.0081, 0.0671, 0.8268], ["V", "2i", 0.4737, 0.6129, 0.8306], ["Te", "2i", 0.4452, 0.8088, 0.2143], ["O", "2i", 0.0529, 0.1317, 0.3474], ["O", "2i", 0.1542, 0.7568, 0.2463], ["O", "2i", 0.2345, 0.0911, 0.0852], ["O", "2i", 0.2509, 0.595, 0.6173], ["O", "2i", 0.2888, 0.7251, 0.9417], ["O", "2i", 0.3224, 0.3181, 0.8667], ["O", "2i", 0.3538, 0.5147, 0.2457]], "relaxed_in": "r²SCAN+U (U = 1.7 eV on Mn and 1 eV on V)", "starting_structure": "a measured one from the Crystallography Open Database"}, "ground_state": {"method": "r²SCAN+U", "program": "our DFT code", "energy_above_hull_meV_per_atom": 0, "magnetic_order": "ferromagnetic"}, "notes_on_the_results": {"notes": ["The remaining notes are on the crystal's structure and ground state.", "The electrons with a U may settle in several states, and this is the lowest that a search found in this cell."]}, "run_times": {"this_property": ["Our DFT code, r²SCAN+U single point with density of states (22 atoms, 100 k-points, 880-point k-mesh for the density of states, spin-polarised): 3.3 min on 16 vCPUs (AMD EPYC)."]}}